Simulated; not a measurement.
{"formula": "CaLaO2I", "space_group": "P2_1/m", "property": "band gap", "method": {"name": "HSE06, without phonons or spin–orbit coupling, but for the values that name the coupling", "program": "dft", "known_error": "In our tests on crystals other than halides to which it gave 4 to 6 eV, HSE06 missed 14 measured band gaps by 0.4 eV on average, nearly always too narrow, and 28 edges of absorption by as much, either way."}, "notes": ["HSE06's band edges were sought on its k-mesh, at points where the ground state's bands lie at or near their edges, and where its own levels pointed to a narrower gap. So a place that symmetry doesn't fix is usually taken from those bands, and is only rough.", "The change that spin–orbit coupling makes to the gap is from HSE06 made self-consistent with it.", "Coordinates of k are in the reciprocal axes of the conventional cell."], "structure": {"cell": {"a": 7.103, "b": 4.276, "c": 8.133, "beta": 103.99}, "sites": [["Ca", "2e", 0.1288, 0.25, 0.4067], ["La", "2e", 0.1562, 0.25, 0.9005], ["O", "2e", 0.9826, 0.25, 0.1143], ["O", "2e", 0.992, 0.25, 0.6306], ["I", "2e", 0.5352, 0.25, 0.2704]], "relaxed_in": "r²SCAN+rVV10", "starting_structure": "a calculated one from the Alexandria database"}, "values": {"band_gap_eV": 5.04, "gap_type": "indirect, but nearly direct", "valence_top_at": "near k = (0.33, 0, 0.17)", "conduction_bottom_at": "Γ", "least_direct_gap_eV": 5.06, "least_direct_gap_at": "Γ", "band_gap_with_spin_orbit_eV": 4.81, "gap_type_with_spin_orbit": "direct, or nearly so", "least_direct_gap_with_spin_orbit_eV": 4.81}, "ground_state": {"method": "r²SCAN+rVV10", "program": "dft", "energy_above_hull_meV_per_atom": 68, "band_gap_eV": 4.3, "band_gap_with_spin_orbit_eV": 4.24, "magnetic_order": "none"}, "run_times": {"this_property": ["HSE06 single point with band energies, 2 runs (10 atoms): 13 s (18 k-points, bands at 2 k-points) and 32 s (30 k-points, bands at 11 k-points) on 16 vCPUs.", "HSE06+SOC single point with band energies (10 atoms, 18 k-points, bands at 2 k-points): 1.8 min on 16 vCPUs (Intel Xeon).", "Together these used 41 vCPU-minutes."]}}